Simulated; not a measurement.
{"formula": "GeSe", "space_group": "Pnma", "property": "a dopant's or impurity's charge states, levels and formation energy", "of": {"defect": "Sb on Se's site"}, "series": ["Guests on Se's site in GeSe (Pnma)", "Sb on Se's site in different crystals"], "results": {"r²SCAN+rVV10": {"method": {"name": "r²SCAN+rVV10 supercell at one k-point, searched from several starting structures in PBEsol, corrected for its size, and set against HSE06's band edges, with the energies of the states that are stable or nearly so from a larger supercell of 96 atoms at four k-points", "program": "VASP 6.6.1 for the supercells and the alignment of the band edges, and our DFT code for the host's permittivities, gap in HSE06 and competing phases, with our own scripts for the search, the relaxations and the size correction", "known_error": "As it's run here, 23 levels of single acceptors were 0.20 eV from measured ones on average, or 48% of their mean depth, and mostly too deep. It gave no value for 1 more, which may be the harder ones. The tests of the method as it's run here weren't blind: the calculation, and our rules for which values count, were refined after results on those cases had been seen, though nothing was fitted to them. With earlier builds and no larger supercell, a blind test missed our pass mark on 15 acceptors, whose depths were 0.20 eV from measured ones on average (75% of the mean depth), and mostly too large. Formation energies were checked only for 8 interstitial 3d metals in Si, and were 0.43 eV (16%) from measured ones on average, and mostly too low.", "formation_energies": "They are VASP's, all raised by 0.01 eV, which is our DFT code's difference from it on single points at a charge of −1, each with its own elements. That is because VASP's PAW files here are lighter."}, "values": {"host_band_gap_in_HSE06_eV": 1.36, "stable_charges": [1, 0, -1], "transition_levels": [{"charges": "+1/0", "above_valence_band_eV": 0.05, "below_conduction_band_eV": 1.31}, {"charges": "0/-1", "above_valence_band_eV": 0.16, "below_conduction_band_eV": 1.2}], "formation_energy_with_fermi_level_at_valence_band_top_eV": {"+1": 1.41, "0": 1.45, "-1": 1.61}, "formation_energy_with_fermi_level_in_mid_gap_eV": 0.94, "growth_for_these_energies": {"favours_the_defect": "most", "chemical_potentials_from_elements_at_0_K_eV": {"Sb": -0.05, "Se": -0.45}, "in_equilibrium_with": ["the phases into which the crystal would decompose, in its place", "elemental Ge", "solid Sb₂Se₃ from the Materials Project", "solid GeSe₂ from the Materials Project"]}, "unpaired_electrons": {"+1": 0, "0": 1, "-1": 0}}, "bader_charges": {"method": "Bader's partition of r²SCAN+rVV10's density in our DFT code, on VASP's structures and spins, in units of e. They are usually much smaller than formal charges.", "by_the_cell's_charge": {"+1": {"guest": 0.07, "atom_that_it_replaces": -0.69, "nearest_neighbours": [{"element": "Ge", "count": 3, "mean_charge": 0.54, "in_the_perfect_crystal": 0.69}, {"element": "Se", "count": 1, "mean_charge": -0.62, "in_the_perfect_crystal": -0.69}]}, "0": {"guest": -0.12, "atom_that_it_replaces": -0.69, "nearest_neighbours": [{"element": "Ge", "count": 5, "mean_charge": 0.56, "in_the_perfect_crystal": 0.69}]}, "−1": {"guest": -0.24, "atom_that_it_replaces": -0.69, "nearest_neighbours": [{"element": "Ge", "count": 6, "mean_charge": 0.54, "in_the_perfect_crystal": 0.69}]}}}, "second_code": {"method": "Our DFT code repeated the stable states in r²SCAN+rVV10 as single points on VASP's structures and spins, with its own PAW files and its own energies of the elements. It then searched each for a lower electronic state, with the spin free and the atoms held. The structures, the band edges, any change in a larger supercell and any hydrogen-like estimate are taken from the first calculation, so those aren't checked.", "levels_above_valence_band": {"(+1/0)": {"VASP_eV": 0.05, "dft_eV": 0.04, "difference_as_percent_of_the_gap": -0.7}, "(0/−1)": {"VASP_eV": 0.16, "dft_eV": 0.17, "difference_as_percent_of_the_gap": 0.4}}, "formation_energy_from_the_elements_in_mid_gap": {"VASP_eV": 1.32, "dft_eV": 1.33, "difference_as_percent": 1.0}, "search_by_charge": {"+1": "It found no state more than 0.05 eV lower.", "0": "It found no state more than 0.05 eV lower.", "−1": "It found no state more than 0.05 eV lower."}}}, "HSE06": {"method": {"name": "HSE06 supercell at one k-point, with the atoms relaxed from where r²SCAN+rVV10 left them after a search in PBEsol, and corrected for its size, with r²SCAN+rVV10's changes of energy in a larger supercell of 96 atoms at four k-points", "program": "Our DFT code, after the semilocal runs in VASP 6.6.1, with our own scripts for the search, the relaxations and the size correction", "known_error": "As it's run here, 22 levels of single acceptors were 0.12 eV from measured ones on average, or 29% of their mean depth. It gave no value for 2 more, which may be the harder ones. The tests of the method as it's run here weren't blind: the calculation, and our rules for which values count, were refined after results on those cases had been seen, though nothing was fitted to them."}, "values": {"host_band_gap_eV": 1.37, "stable_charges": [1, 0, -1], "transition_levels": [{"charges": "+1/0", "above_valence_band_eV": 0.0, "below_conduction_band_eV": 1.36, "doubt": "One of its states may have a widely spread carrier, so it is less sure"}, {"charges": "0/-1", "above_valence_band_eV": 0.31, "below_conduction_band_eV": 1.05, "doubt": "Its hole may be widely spread, which in so small a cell makes it too deep"}]}}, "DD-RSH-CAM": {"method": {"name": "DD-RSH-CAM supercell at one k-point, with the atoms relaxed from where r²SCAN+rVV10 left them after a search in PBEsol, and corrected for its size, with r²SCAN+rVV10's changes of energy in a larger supercell of 96 atoms at four k-points", "program": "Our DFT code, after the semilocal runs in VASP 6.6.1, with our own scripts for the search, the relaxations and the size correction", "known_error": "As it's run here, 20 levels of single acceptors were 0.53 eV from measured ones on average, or 122% of their mean depth, and mostly too deep. We count that as a miss. It gave no value for 4 more, which may be the harder ones. The tests of the method as it's run here weren't blind: the calculation, and our rules for which values count, were refined after results on those cases had been seen, though nothing was fitted to them."}, "values": {"host_band_gap_eV": 1.31, "stable_charges": [1, 0, -1], "transition_levels": [{"charges": "+1/0", "above_valence_band_eV": 0.03, "below_conduction_band_eV": 1.28, "doubt": "One of its states may have a widely spread carrier, so it is less sure"}, {"charges": "0/-1", "above_valence_band_eV": 0.33, "below_conduction_band_eV": 0.97, "doubt": "Its hole may be widely spread, which in so small a cell makes it too deep"}]}}}, "formation_energy_from_the_elements_in_mid_gap": {"about": "The guest comes from its element at 0 K, and any atom that it replaces returns to its own, so no compound limits their chemical potentials. The Fermi level is in the middle of HSE06's gap, and each method has its own lowest charge there. The elements have r²SCAN's structures and magnetic orders in each method, but for weak moments and moves worth under 0.05 eV, and any change that r²SCAN found in a larger supercell is added in each. Unless it's noted otherwise, the r²SCAN and rev-vdW-DF2 values are VASP's, shifted by our DFT code's difference from it on single points in r²SCAN. The HSE06 value comes from the same code and supercells as its levels, with no dispersion forces. The rev-vdW-DF2 value comes from single points in VASP on r²SCAN's structures and spins, at each charge within 0.5 eV of the lowest in r²SCAN. HSE06's and rev-vdW-DF2's formation energies haven't been checked against measurements.", "r²SCAN+rVV10": {"program": "VASP, shifted towards our DFT code", "charge": -1, "energy_eV": 1.33}, "HSE06": {"program": "our DFT code", "charge": -1, "energy_eV": 1.35, "by_charge_with_fermi_level_at_valence_band_top_eV": {"+1": 1.71, "0": 1.72, "−1": 2.03}}, "rev-vdW-DF2": {"program": "VASP, shifted towards our DFT code", "charge": -1}}, "explaining_quantities": {"about": "These are for the first supercell, and the charges that came out stable, except those whose energy is only an estimate. Each functional relaxes from the last one's structure, and stops once it's predicted to gain under 8 meV more (16 in r²SCAN, after its first step), so distances may be a few hundredths of an Å off its own minimum, or still the last one's. One k-point can split bonds that should be equal, by as much as 6% for a soft centre in a narrow gap, and so a splitting of that size doesn't show a real distortion. A guest's move off its site may be false too. Orbitals are Kohn–Sham ones at the supercell's one k-point, which misses the band edges, and count from that functional's own valence-band top with no correction for the cell's charge, so they aren't transition levels. The nearest atoms needn't all be bonded.", "host_band_edges_on_r²SCAN+rVV10's_structure_with_the_mean_potentials_aligned": {"r²SCAN+rVV10": {"valence_band_top_eV": 0.0, "conduction_band_bottom_eV": 1.02}, "HSE06": {"valence_band_top_eV": -0.15, "conduction_band_bottom_eV": 1.21}}, "host_static_permittivity_in_r²SCAN_principal_values": [16.9, 17.6, 22.3], "r²SCAN+rVV10": {"moments_and_shares": "within VASP's atomic spheres", "nearest_atoms_of_the_replaced_atom_Å": {"Ge": [2.54, 2.55, 2.56]}, "by_charge": {"+1": {"nearest_atoms_Å": {"Ge": [2.75, 2.99, 3.32], "Se": [2.82]}, "guest_off_its_site_Å": 0.42, "largest_move_of_a_host_atom_Å": 0.66, "the_cell's_moment_μB": 0, "highest_filled_orbital": {"eV": -0.13, "percent_on_the_guest": 11}, "lowest_empty_orbital": {"eV": 0.76, "percent_on_the_guest": 17}}, "0": {"nearest_atoms_Å": {"Ge": [3.18, 3.21]}, "guest_off_its_site_Å": 0.13, "largest_move_of_a_host_atom_Å": 0.23, "the_cell's_moment_μB": 1, "moment_on_the_guest_μB": 0.15, "highest_filled_orbital": {"eV": 0.02}, "lowest_empty_orbital": {"eV": 0.3, "percent_on_the_guest": 18}}, "-1": {"nearest_atoms_Å": {"Ge": [3.22, 3.23, 3.27]}, "guest_off_its_site_Å": 0.18, "largest_move_of_a_host_atom_Å": 0.14, "the_cell's_moment_μB": 0, "highest_filled_orbital": {"eV": 0.07}, "lowest_empty_orbital": {"eV": 1.38, "percent_on_the_guest": 1}}}}, "HSE06": {"moments_and_shares": "Hirshfeld's and Voronoi's, in our DFT code", "nearest_atoms_of_the_replaced_atom_Å": {"Ge": [2.53, 2.55, 2.56]}, "by_charge": {"+1": {"nearest_atoms_Å": {"Ge": [2.77, 3.03, 3.32, 3.34], "Se": [2.76]}, "guest_off_its_site_Å": 0.46, "largest_move_of_a_host_atom_Å": 0.66, "the_cell's_moment_μB": 0, "highest_filled_orbital": {"eV": -0.12}, "lowest_empty_orbital": {"eV": 1.24, "percent_on_the_guest": 18}}, "0": {"nearest_atoms_Å": {"Ge": [3.2, 3.23]}, "guest_off_its_site_Å": 0.12, "largest_move_of_a_host_atom_Å": 0.21, "the_cell's_moment_μB": 1, "moment_on_the_guest_μB": 0.28, "highest_filled_orbital": {"eV": 0.04, "percent_on_the_guest": 14}, "lowest_empty_orbital": {"eV": 0.58, "percent_on_the_guest": 22}}, "-1": {"nearest_atoms_Å": {"Ge": [3.22, 3.24, 3.28]}, "guest_off_its_site_Å": 0.2, "largest_move_of_a_host_atom_Å": 0.13, "the_cell's_moment_μB": 0, "highest_filled_orbital": {"eV": 0.09, "percent_on_the_guest": 15}, "lowest_empty_orbital": {"eV": 1.75, "percent_on_the_guest": 2}}}}, "DD-RSH-CAM": {"moments_and_shares": "Hirshfeld's and Voronoi's, in our DFT code", "nearest_atoms_of_the_replaced_atom_Å": {"Ge": [2.54, 2.55, 2.56]}, "by_charge": {"+1": {"nearest_atoms_Å": {"Ge": [2.77, 3.03, 3.31, 3.35], "Se": [2.78]}, "guest_off_its_site_Å": 0.46, "largest_move_of_a_host_atom_Å": 0.67, "the_cell's_moment_μB": 0, "highest_filled_orbital": {"eV": -0.1}, "lowest_empty_orbital": {"eV": 1.2, "percent_on_the_guest": 18}}, "0": {"nearest_atoms_Å": {"Ge": [3.19, 3.22]}, "guest_off_its_site_Å": 0.14, "largest_move_of_a_host_atom_Å": 0.21, "the_cell's_moment_μB": 1, "moment_on_the_guest_μB": 0.25, "highest_filled_orbital": {"eV": 0.07, "percent_on_the_guest": 14}, "lowest_empty_orbital": {"eV": 0.6, "percent_on_the_guest": 20}}, "-1": {"nearest_atoms_Å": {"Ge": [3.21, 3.24, 3.27]}, "guest_off_its_site_Å": 0.19, "largest_move_of_a_host_atom_Å": 0.13, "the_cell's_moment_μB": 0, "highest_filled_orbital": {"eV": 0.1, "percent_on_the_guest": 14}, "lowest_empty_orbital": {"eV": 1.69, "percent_on_the_guest": 2}}}}}, "structure": {"host": {"relaxed_in": "r²SCAN+rVV10", "relaxed_by": "our DFT code", "cell": {"a": 10.967, "b": 3.797, "c": 4.549}, "sites": [["Ge", "4c", 0.1245, 0.25, 0.1161], ["Se", "4c", 0.3517, 0.25, 0.9891]], "starting_structure": "a measured one from the Crystallography Open Database"}, "defect_in_r²SCAN+rVV10": {"supercell_vectors_Å": [[0.0, -3.797, -9.098], [0.0, -11.391, 0.0], [-10.967, 0.0, -4.549]], "the_16_nearest_atoms_from_the_guest_by_charge_Å": {"+1": [["Ge", 0.47, 1.74, -1.99], ["Ge", 0.09, -2.05, -1.82], ["Se", -1.65, 1.49, 1.73], ["Ge", -2.91, -0.54, 0.47], ["Ge", 0.56, -2.08, 2.53], ["Ge", 0.89, 1.71, 2.8], ["Ge", 3.13, -0.36, 1.5], ["Se", 0.13, 3.68, -0.43], ["Se", -2.0, 1.65, -2.65], ["Se", -2.07, -2.28, 2.07], ["Se", 3.48, 1.56, -0.15], ["Se", -0.05, -4.03, -0.34], ["Se", -2.19, -2.16, -2.71], ["Se", 3.46, -2.23, -0.2], ["Ge", -2.28, 3.47, 0.22], ["Se", 0.2, -0.24, 4.28]], "0": [["Ge", -2.64, -0.03, 0.52], ["Ge", 0.49, 2.0, -1.75], ["Ge", 0.53, -2.0, -1.74], ["Ge", 0.2, -1.85, 2.59], ["Ge", 0.19, 1.86, 2.6], ["Ge", 3.08, -0.13, 1.76], ["Se", -1.99, 1.87, -2.42], ["Se", -1.97, -1.93, -2.42], ["Se", -2.31, 1.9, 2.17], ["Se", -2.29, -1.95, 2.16], ["Se", 3.36, 1.77, 0.05], ["Se", -0.03, 3.82, -0.06], ["Se", -0.03, -3.85, -0.06], ["Se", 3.34, -2.03, 0.08], ["Ge", 2.95, -0.12, -2.92], ["Se", 0.01, -0.01, 4.3]], "-1": [["Ge", -2.64, -0.03, 0.44], ["Ge", 0.28, 1.97, -1.79], ["Ge", 0.31, -1.96, -1.8], ["Ge", 2.77, -0.12, 1.63], ["Ge", 0.14, -1.9, 2.62], ["Ge", 0.15, 1.91, 2.65], ["Se", -2.35, 1.9, 2.15], ["Se", 3.25, 1.82, 0.01], ["Se", -2.36, -1.95, 2.13], ["Se", -2.2, 1.9, -2.41], ["Se", 3.23, -2.02, 0.0], ["Se", -2.18, -1.96, -2.45], ["Se", -0.15, 3.83, -0.12], ["Se", -0.14, -3.84, -0.11], ["Ge", 2.87, -0.11, -2.9], ["Se", -0.11, -0.02, 4.3]]}}}, "notes": {"on all the methods": ["Charges from +1 to −1 were calculated, in a supercell of 48 atoms whose images lie 9.9 Å apart. There, at one mean-value k-point, away from Γ, VASP relaxed 41 defect structures with PBEsol, and then, with r²SCAN+rVV10, the best at each charge that the defect held. A relaxation stops, often at its first step in the second functional, once it is predicted to gain under 4 meV more in the first or 8 meV in the second (16 after its first step), and that gain is counted. One that runs out of steps may have up to 50 meV left. The size correction (after Kumagai and Oba) uses a static permittivity of 17 to 22 by axis. Of the structures in PBEsol, 20 began from random distortions, at charges of +1, 0 and −1. Where PBEsol left other forms near the best there, the lowest few were relaxed in r²SCAN+rVV10 too. Last, four in PBEsol began from the best structure of a nearby charge. That stage found no clearly lower state that is counted. Since the first supercell's size can decide between close structures, one more of them, at a charge of −1, was relaxed in r²SCAN+rVV10 in a larger one too. No clearly lower state came of that.", "Only the nearest neighbours are listed, so longer bonds may be left out.", "Every value leaves out spin–orbit coupling, which in r²SCAN+rVV10 narrows the host's gap by 0.02 eV (2%).", "The host was relaxed with its symmetry kept. On a coarser k-mesh that both codes took, VASP's gap with the supercell's PAW files differs from our DFT code's in HSE06 by −0.004 eV (−0.3%), and in DD-RSH-CAM by +0.037 eV (+2.8%).", "DD-RSH-CAM's share of exact exchange comes from the electronic permittivity in r²SCAN, and wasn't made self-consistent. Fitted to the screening in the random-phase approximation on r²SCAN's bands, its inverse range is 1.23 Å⁻¹.", "The search can still miss a lower structure. In 91 settled defects of a random sample, twelve further random starting structures at each charge that they held lowered the least energy at some Fermi level by over 0.1 eV in 11, in r²SCAN's first supercell. The median of those falls was 0.4 eV (17% of the gap), and the largest 1.9 eV. Counting unstable charges too, 27 of 424 states fell by over 0.1 eV. This record's values include no such further random structures.", "To scale any error here, 0.1 eV is 7.4% of this crystal's gap in HSE06. The tests and other runs of ours that the methods' notes cite mostly used earlier builds of the programs."], "on r²SCAN+rVV10": ["Aligned by the mean electrostatic potential, HSE06's valence-band top lies 0.15 eV below r²SCAN+rVV10's, and its conduction-band bottom 0.19 eV above r²SCAN+rVV10's, whose gap is 1.02 eV with the supercell's settings. Unless it is said below, a deep level stays put while those edges move, so its depth changes by that edge's shift.", "With r²SCAN+rVV10, VASP also relaxed the states that are stable or nearly so in a larger supercell, of 96 atoms whose images lie 14.2 Å apart, and corrected them likewise. That changed their energies by +0.12 eV at +1, +0.01 eV at 0 and −0.06 eV at −1. In that cell they and the perfect crystal were last relaxed with four k-points in place of one, which by itself changed their energies by up to 0.02 eV, except that a state with a trapped or a widely spread carrier kept one, and takes that change from a state without it. The results include those changes, while the structures and the relaxation that follows a capture are the first cell's. Any other charge takes the change of the nearest one that was repeated. Counting from the valence-band top, the first cell alone gave (+1/0) at 0.16 eV; (0/−1) at 0.23 eV. A still larger cell might move (+1/0) by up to as much again, either way.", "At a charge of 0 the hole has a wide orbital made of the band's own states, so that hole's energy is counted from the valence-band top, and moves with it from r²SCAN to HSE06.", "These energies put the crystal 12 meV per atom above its competing phases of other formulas, which is within the functional's error, so it is taken as level with them, which narrows the chemical potentials' range or fixes them.", "The following capture's numbers are only for information, and aren't settled, since a carrier has a wide orbital, which so small a cell confines. At a charge of 0 the defect can capture an electron from the conduction-band bottom, which frees 1.20 eV. The atoms then move, by 4.6 amu^½ Å in mass-weighted distance, and give 0.19 eV to phonons, so the emission peaks at 1.00 eV. Of that relaxation, 0.05 eV is the correction for the cell's size, mostly for the ions' polarisation beyond it. The motion and its forces are only those within the cell. By the forces that set off that motion, the phonons' mean energy is 15 meV, and so the Huang–Rhys factor is 13. That makes the band 0.12 eV wide at half its height in the cold, and 0.24 eV at 300 K. The two states' parabolas cross 1.3 eV up, which is the classical barrier to capture without light. Any error in HSE06's gap passes into these energies.", "The level (+1/0) lies so near the valence-band top that the charge +1 may not be stable. The charge 0 is stable by only 0.06 eV, which is within this method's error, so it may not be stable at all.", "The chemical potentials rest on energies at 0 K in r²SCAN+rVV10, by our DFT code, of the elements, the host and any competing phases, each relaxed within its symmetry and searched for lower magnetic states in small cells. Those phases were picked from lists of known and predicted crystals by earlier calculations and learned potentials' estimates, so one may have been missed. Unmeasured cells that seem to be only the host with a little of the guest weren't counted."], "on HSE06": ["Our DFT code then relaxed the perfect cell and three of the defect's structures in HSE06, on the same lattice but without dispersion forces. The perfect cell's atoms moved by up to 0.01 Å, which gained 0.01 eV, and the defect's structures were given the same moves beforehand. The valence-band top and the gap of 1.37 eV are HSE06's by our DFT code for the crystal's own cell, whose atoms were relaxed likewise, but on a k-mesh and with its symmetry kept. That widened the gap by 0.01 eV.", "A carrier that is widely spread in r²SCAN isn't shown to be localised in the hybrid. In so small a cell such a hole's exchange with itself and the size correction tend to make its level too deep, and it may really be shallow.", "At each structure's end our DFT code searched for a lower electronic state, with the net spin free. The atoms were held in that search, so it can miss a state that is lower only once they have moved. For the states that count it found none more than 0.03 eV lower.", "With r²SCAN+rVV10, VASP also relaxed the states that are stable or nearly so in a larger supercell, of 96 atoms whose images lie 14.2 Å apart, and corrected them likewise. That changed their energies by +0.12 eV at +1, +0.01 eV at 0 and −0.06 eV at −1. In that cell they and the perfect crystal were last relaxed with four k-points in place of one, which by itself changed their energies by up to 0.02 eV, except that a state with a trapped or a widely spread carrier kept one, and takes that change from a state without it. HSE06 wasn't run in that cell, and its energies at those charges are given the same changes. A still larger cell might move a level by up to as much again, either way. Any other charge takes the change of the nearest one that was repeated.", "As the Fermi level rises through the gap, the defect's charge goes from +1 to 0, then −1. (+1/0) lies 0.00 eV above the valence-band top and 1.36 eV below the conduction-band bottom. (0/−1) lies 0.31 eV above the valence-band top and 1.05 eV below the conduction-band bottom.", "Counting from the valence-band top, the study from r²SCAN+rVV10's energies, in HSE06's gap of 1.36 eV on r²SCAN's structure, has (+1/0) at 0.05 eV; (0/−1) at 0.16 eV.", "At a charge of +1, it has 3 Ge at 2.70 to 3.03 Å and 1 Se at 2.76 Å, where Se had 3 Ge at 2.55 Å, and lies 0.5 Å off the site.", "The defect's own relaxation in HSE06 gained 0.04 eV at +1, 0.02 eV at 0 and 0.01 eV at −1.", "The following capture's numbers are only for information, and aren't settled, since a carrier has a wide orbital, which so small a cell confines. At a charge of 0 the defect can capture an electron from the conduction-band bottom, which frees 1.05 eV. The atoms then move, by 4.5 amu^½ Å in mass-weighted distance, and give 0.19 eV to phonons, so the emission peaks at 0.86 eV. Of that relaxation, 0.05 eV is the correction for the cell's size, mostly for the ions' polarisation beyond it. The motion and its forces are only those within the cell. By the forces that set off that motion, the phonons' mean energy is 15 meV, and so the Huang–Rhys factor is 13. That makes the band 0.13 eV wide at half its height in the cold, and 0.24 eV at 300 K. The two states' parabolas cross 0.96 eV up, which is the classical barrier to capture without light. Any error in HSE06's gap passes into these energies.", "The level (+1/0) lies so near the valence-band top that the charge +1 may not be stable."], "on DD-RSH-CAM": ["Our DFT code then relaxed the perfect cell and three of the defect's structures in DD-RSH-CAM, on the same lattice but without dispersion forces. The perfect cell's atoms moved by up to 0.01 Å, which gained 0.00 eV, and the defect's structures were given the same moves beforehand. The valence-band top and the gap of 1.31 eV are DD-RSH-CAM's by our DFT code for the crystal's own cell, whose atoms were relaxed likewise, but on a k-mesh and with its symmetry kept. That hardly changed the gap. DD-RSH-CAM's share of exact exchange falls from 100% at short range to 8% at long range, which is the inverse of the crystal's electronic permittivity, and is half way between at 0.4 Å.", "A carrier that is widely spread in r²SCAN isn't shown to be localised in the hybrid. In so small a cell such a hole's exchange with itself and the size correction tend to make its level too deep, and it may really be shallow.", "At each structure's end our DFT code searched for a lower electronic state, with the net spin free. The atoms were held in that search, so it can miss a state that is lower only once they have moved. For the states that count it found none more than 0.03 eV lower.", "With r²SCAN+rVV10, VASP also relaxed the states that are stable or nearly so in a larger supercell, of 96 atoms whose images lie 14.2 Å apart, and corrected them likewise. That changed their energies by +0.12 eV at +1, +0.01 eV at 0 and −0.06 eV at −1. In that cell they and the perfect crystal were last relaxed with four k-points in place of one, which by itself changed their energies by up to 0.02 eV, except that a state with a trapped or a widely spread carrier kept one, and takes that change from a state without it. DD-RSH-CAM wasn't run in that cell, and its energies at those charges are given the same changes. A still larger cell might move a level by up to as much again, either way. Any other charge takes the change of the nearest one that was repeated.", "As the Fermi level rises through the gap, the defect's charge goes from +1 to 0, then −1. (+1/0) lies 0.03 eV above the valence-band top and 1.28 eV below the conduction-band bottom. (0/−1) lies 0.33 eV above the valence-band top and 0.97 eV below the conduction-band bottom.", "Counting from the valence-band top, the study from r²SCAN+rVV10's energies, in HSE06's gap of 1.4 eV, has (+1/0) at 0.05 eV; (0/−1) at 0.16 eV. That puts (+1/0) 1.31 eV and (0/−1) 1.20 eV below HSE06's conduction-band bottom.", "At a charge of 0, with one unpaired electron, it has 5 Ge at 2.70 to 3.22 Å, where Se had 3 Ge at 2.56 Å.", "The defect's own relaxation in DD-RSH-CAM gained 0.03 eV at +1, 0.02 eV at 0 and 0.01 eV at −1.", "The following capture's numbers are only for information, and aren't settled, since a carrier has a wide orbital, which so small a cell confines. At a charge of 0 the defect can capture an electron from the conduction-band bottom, which frees 0.97 eV. The atoms then move, by 4.5 amu^½ Å in mass-weighted distance, and give 0.18 eV to phonons, so the emission peaks at 0.80 eV. Of that relaxation, 0.05 eV is the correction for the cell's size, mostly for the ions' polarisation beyond it. The motion and its forces are only those within the cell. By the forces that set off that motion, the phonons' mean energy is 15 meV, and so the Huang–Rhys factor is 12. That makes the band 0.12 eV wide at half its height in the cold, and 0.23 eV at 300 K. The two states' parabolas cross 0.90 eV up, which is the classical barrier to capture without light. Any error in DD-RSH-CAM's gap passes into these energies.", "The level (+1/0) lies so near the valence-band top that the charge +1 may not be stable."]}, "run_times": ["HSE06 single point, with a search for lower states, in our DFT code, 2 runs (48 atoms): 89 to 141 s each on 8 vCPUs (AMD EPYC, Intel Xeon).", "HSE06 relaxation, with a search for lower states, in our DFT code, 4 runs (48 atoms): 84 to 551 s each on 8 vCPUs (AMD EPYC, Intel Xeon).", "HSE06 band edges of the host in our DFT code (8 atoms): 8 s on 16 vCPUs (AMD EPYC).", "HSE06 relaxation of the host's own cell in our DFT code (8 atoms): 38 s on 8 vCPUs (Intel Xeon).", "HSE06 band edges of the host in our DFT code (8 atoms): 20 s on 8 vCPUs (AMD EPYC).", "DD-RSH-CAM single point, with a search for lower states, in our DFT code, 2 runs (48 atoms): 86 to 209 s each on 8 vCPUs (AMD EPYC).", "DD-RSH-CAM relaxation, with a search for lower states, in our DFT code, 4 runs (48 atoms): 121 to 718 s each on 8 vCPUs (AMD EPYC, Intel Xeon).", "DD-RSH-CAM band edges of the host in our DFT code (8 atoms): 10 s on 16 vCPUs (AMD EPYC).", "DD-RSH-CAM relaxation of the host's own cell in our DFT code (8 atoms): 96 s on 8 vCPUs (Intel Xeon).", "DD-RSH-CAM band edges of the host in our DFT code (8 atoms): 53 s on 8 vCPUs (Intel Xeon).", "HSE06 single point of a reference in our DFT code, 2 runs (2 to 3 atoms): 17 to 18 s each on 8 vCPUs (AMD EPYC).", "r²SCAN+rVV10 single point, with a search for lower states, in our DFT code, 4 runs (48 atoms): 36 to 116 s each on 8 vCPUs (AMD EPYC, Intel Xeon).", "r²SCAN+rVV10 single point of a reference in our DFT code, 2 runs (2 to 3 atoms): 3 to 10 s each on 8 vCPUs (AMD EPYC)."]}